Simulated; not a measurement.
{"formula": "YMgTiS4", "space_group": "Imma", "property": "orbital make-up of the electronic states", "method": {"name": "r²SCAN, with Löwdin's projections of the states", "program": "our DFT code", "known_error": "In our tests on 61 crystals, our DFT code and VASP agreed within 0.05 eV on a centre and 1 point on a share nine times in ten, but another choice of orbitals often changes a share by 10 to 60% of itself, and typically moves a centre by 0.1 eV, or by 0.3 for an early metal's d and 0.7 for a metal's p."}, "notes": ["Our DFT code projects the states on free atoms' orbitals, made orthogonal by Löwdin's method, and our own script averages over energy, so counts and shares are approximate.", "A shell's centre is the mean energy of the middle 80% of its filled states, over all its element's atoms, and its marks are the means around their 10% and 90% points. Its count includes its share of the bonds, so a formally empty shell has one too.", "Energies are from the valence-band top, and states are counted down to −17 eV. A shell may have gaps between its marks, so its centre is a mean and needn't be a level. Weight in a distant band can pull a mark far out, and the centre too.", "The shares of the highest filled and the lowest empty state are means over any states that are degenerate with them. Those within 0.3 eV can differ, since a flatter band nearby can outweigh that state.", "The rest of the states lies in shells that aren't named, such as most elements' outer s, or in no orbital, as between the atoms. Most metals' empty p shells aren't projected on, so their neighbours' counts and shares take in part of that weight.", "The d shell of Y is wide enough to take in part of the neighbours' states, so its weight in the filled states can be too high.", "The remaining notes are on the crystal's structure and ground state.", "r²SCAN can choose the wrong magnetic order, or give one to a crystal that really has none."], "caution": "The crystal's structure or ground state is in some doubt; see the notes after the results.", "values": {"filled_shells": {"Y 4d": {"electrons_per_atom": 1.8, "centre_eV": null, "lower_mark_eV": null, "upper_mark_eV": -2.5}, "Ti 3d": {"electrons_per_atom": 2.6, "centre_eV": -2.52, "lower_mark_eV": null, "upper_mark_eV": -0.1}, "S 3p": {"electrons_per_atom": 4.9, "centre_eV": -3.41, "lower_mark_eV": -4.9, "upper_mark_eV": -2.1}}, "shares_within_0.3_eV_of_the_valence_band_top_percent": {"Ti 3d": 83, "S 3p": 11, "Y 4d": 1, "the rest": 5}, "shares_within_0.3_eV_of_the_conduction_band_bottom_percent": {"Ti 3d": 71, "Y 4d": 17, "S 3p": 7, "the rest": 5}, "shares_of_the_highest_filled_state_percent": {"Ti 3d": 82, "S 3p": 14, "Y 4d": 2, "the rest": 3}, "shares_of_the_lowest_empty_state_percent": {"Ti 3d": 68, "Y 4d": 23, "S 3p": 3, "the rest": 6}}, "structure": {"cell": {"a": 7.489, "b": 7.736, "c": 10.759}, "sites": [["Y", "4a", 0, 0, 0], ["Mg", "4e", 0, 0.25, 0.6274], ["Ti", "4c", 0.25, 0.25, 0.25], ["S", "8h", 0, 0.0245, 0.2524], ["S", "8i", 0.2495, 0.25, 0.0173]], "relaxed_in": "r²SCAN", "starting_structure": "a calculated one from the Materials Project"}, "ground_state": {"method": "r²SCAN", "program": "our DFT code", "energy_above_hull_meV_per_atom": 69, "magnetic_order": "antiferromagnetic"}, "notes_on_the_results": {"notes": ["Part of Y 4d lies far down, among the s bands, which pull its lower mark down to −13.1 eV, and can pull its centre too, which comes out at −4.84 eV, so neither is given as a value.", "Part of Ti 3d lies far down, among the s bands, which pull its lower mark down to −6.7 eV, so that isn't given as a value.", "The remaining notes are on the crystal's structure and ground state.", "Calculated moments can open a gap as narrow as this crystal's in one that is really a metal, as r²SCAN's do in TaSe₂, though a real gap may also be wider."]}, "run_times": {"this_property": ["Our DFT code, r²SCAN single point with density of states (14 atoms, 6×6×6 k-mesh, 11×11×11 k-mesh for the density of states, spin-polarised): 1.9 min on 16 vCPUs (AMD EPYC)."]}}